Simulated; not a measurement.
{"formula": "La3PSe6", "space_group": "Cmc2_1", "property": "electronic permittivity and Born charges", "method": {"name": "HSE06 perturbation theory, with the ions held, on the structure from r²SCAN+rVV10", "program": "dft", "known_error": "In our tests of HSE06 on 19 crystals without moments, the electronic permittivity was typically 2% from the measured one, and at worst 35% too low."}, "notes": ["The indices and the reflectance, at normal incidence, hold well below the gap and above the vibrations, and the polarisability is by Clausius and Mossotti's relation. A single permittivity is a mean over directions, and the single index and the reflectance follow from the mean electronic permittivity. The principal indices are listed lowest first, and the birefringence is their spread.", "Tensors have x along a and y in the plane of a and b, and a Born tensor is that of the atom at its site's listed position, with a row for each direction of the field. An element's sites are numbered in the structure's order.", "The structure's stability wasn't tested in HSE06.", "The remaining notes are on the crystal's structure and ground state.", "The gap in r²SCAN+rVV10 is typically 20 to 30% too narrow, by our tests."], "caution": "Some of these results are doubtful; see the notes after them.", "structure": {"cell": {"a": 11.411, "b": 14.042, "c": 7.535}, "sites": [["La", "4a", 0, 0.1045, 0], ["La", "8b", 0.1868, 0.3999, 0.0688], ["P", "4a", 0, 0.3186, 0.6541], ["Se", "4a", 0, 0.2813, 0.2193], ["Se", "4a", 0, 0.4698, 0.794], ["Se", "8b", 0.161, 0.0228, 0.2853], ["Se", "8b", 0.1595, 0.2454, 0.7796]], "relaxed_in": "r²SCAN+rVV10", "starting_structure": "a calculated one from the Alexandria database"}, "values": {"electronic_permittivity": 6.48, "refractive_index": 2.55, "principal_refractive_indices": [2.505, 2.562, 2.569], "birefringence": 0.064, "reflectance_below_the_gap": 0.19, "electronic_polarisability_Å3_per_formula_unit": 46.6, "electronic_permittivity_tensor": [[6.6, 0, 0], [0, 6.56, 0], [0, 0, 6.28]], "born_charges_e": [{"site": "La1", "mean": 3.93, "tensor": [[3.27, 0, 0], [0, 4.58, -0.11], [0, 0, 3.95]]}, {"site": "La2", "mean": 4.0, "tensor": [[4.5, 0.71, 0.45], [0.36, 3.57, 0], [0.32, 0.02, 3.91]]}, {"site": "P", "mean": 1.69, "tensor": [[2.11, 0, 0], [0, 1.77, -0.02], [0, 0.1, 1.19]]}, {"site": "Se1", "mean": -2.79, "tensor": [[-2.91, 0, 0], [0, -3.24, -0.34], [0, 0.01, -2.22]]}, {"site": "Se2", "mean": -1.91, "tensor": [[-1.9, 0, 0], [0, -1.8, 0], [0, 0, -2.02]]}, {"site": "Se3", "mean": -2.66, "tensor": [[-2.82, -0.13, -0.33], [-0.06, -2.26, -0.05], [-0.07, -0.08, -2.89]]}, {"site": "Se4", "mean": -1.8, "tensor": [[-1.96, 0.69, -0.18], [0.62, -1.96, -0.14], [0.01, -0.05, -1.48]]}]}, "ground_state": {"method": "r²SCAN+rVV10", "program": "dft", "energy_above_hull_meV_per_atom": 133, "magnetic_order": "none"}, "notes_on_the_results": {"notes": ["Those differ slightly, which adds to the error of any difference between the runs, and can by itself fail a check.", "The field's first k-mesh was too coarse, so HSE06's response is from a finer one."]}, "run_times": {"this_property": ["HSE06 single point (20 atoms, 8 k-points): 33 s on 16 vCPUs (Intel Xeon).", "HSE06 DFPT permittivity and Born charges with their ground state (20 atoms, 8 k-points): 18 min on 32 vCPUs (AMD EPYC).", "r²SCAN DFPT permittivity and Born charges with their ground state (20 atoms, 8 k-points): 3.6 min on 16 vCPUs (Intel Xeon).", "r²SCAN DFPT permittivity and Born charges with their ground state (20 atoms, 24 k-points, further k-points of its own for the field's response): 48 s on 16 vCPUs (AMD EPYC).", "HSE06 DFPT permittivity and Born charges with their ground state (20 atoms, 32 k-points, further k-points of its own for the field's response): 4.0 min on 32 vCPUs (AMD EPYC).", "Together these used 13 vCPU-hours."]}}